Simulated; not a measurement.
{"formula": "AgTeOF3", "space_group": "P4_2/n", "property": "electric field gradients and quadrupole couplings", "method": {"name": "r²SCAN", "program": "dft", "known_error": "In our tests on 74 crystals, 83 quadrupole couplings of various elements lay typically 10% from the measured ones, and within 25% four times in five, though small ones can be far off."}, "notes": ["The gradients are for atoms at rest. Vzz is the tensor's principal value of largest size. A coupling is the size of eQVzz/h, for the isotope's tabulated quadrupole moment Q (Stone, IAEA, INDC(NDS)-0833, 2021). A site's number counts its element's sites in the structure's order.", "Spin–orbit coupling is left out, which can move the gradients at and beside Te. In our tests it moved some heavy elements' by next to nothing, and Bi's in Bi₂Se₃ by over half.", "The remaining notes are on the crystal's structure and ground state.", "r²SCAN puts Cu's and Ag's filled d levels too high, so such a compound's gap is typically 1 to 2 eV too narrow, and can close."], "caution": "Some of these results are doubtful; see the notes after them.", "structure": {"origin_choice": 2, "cell": {"a": 9.898, "c": 7.254}, "sites": [["Ag", "2a", 0.25, 0.25, 0.25], ["Ag", "2b", 0.25, 0.25, 0.75], ["Ag", "4c", 0, 0, 0], ["Te", "8g", 0.0942, 0.6224, 0.0432], ["O", "8g", 0.0043, 0.0319, 0.6649], ["F", "8g", 0.0103, 0.2345, 0.3761], ["F", "8g", 0.0779, 0.2516, 0.9795], ["F", "8g", 0.1105, 0.6892, 0.3061]], "relaxed_in": "r²SCAN", "starting_structure": "a guess, made by putting other elements into another crystal's structure, and relaxing or resizing it with learned potentials"}, "values": {"sites": {"Ag1": {"Vzz_1e21_V_per_m2": 0.25, "asymmetry": 0.0}, "Ag2": {"Vzz_1e21_V_per_m2": -3.48, "asymmetry": 0.0}, "Ag3": {"Vzz_1e21_V_per_m2": -6.18, "asymmetry": 0.23}, "Te": {"Vzz_1e21_V_per_m2": -55.6, "asymmetry": 0.21}, "O": {"Vzz_1e21_V_per_m2": 10.1, "asymmetry": 0.98, "isotope": "17O", "quadrupole_coupling_size_MHz": 6.24, "highest_NQR_line_MHz": 1.66}, "F1": {"Vzz_1e21_V_per_m2": 13.6, "asymmetry": 0.11}, "F2": {"Vzz_1e21_V_per_m2": 9.37, "asymmetry": 0.12}, "F3": {"Vzz_1e21_V_per_m2": 11.0, "asymmetry": 0.18}}}, "ground_state": {"method": "r²SCAN", "program": "dft", "energy_above_hull_meV_per_atom": 0, "magnetic_order": "none"}, "notes_on_the_results": {"notes": ["By Löwdin's projections, O's p orbital along the axis of Vzz holds 1.48 electrons, and the two across it 1.77 each on average. These counts move charge from anions to cations, so they compare only between sites with like neighbours, and to about 0.03 electron. In our tests such counts followed large changes of a gradient, but not always those of about 10%.", "Where the asymmetry is near 1, Vzz's sign and axis say little."]}, "run_times": {"this_property": ["r²SCAN single point with electric field gradients (48 atoms, 54 k-points): 17 s on 16 vCPUs (AMD EPYC).", "r²SCAN single point (48 atoms, 54 k-points): 41 s on 16 vCPUs (Intel Xeon).", "Together these used 15 vCPU-minutes."]}}